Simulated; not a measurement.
{"formula": "MoFeNiRh", "space_group": "I-4m2", "property": "orbital make-up of the electronic states", "method": {"name": "r²SCAN, with Löwdin's projections of the states", "program": "our DFT code", "known_error": "In our tests on 61 crystals, our DFT code and VASP agreed within 0.05 eV on a centre and 1 point on a share nine times in ten, but another choice of orbitals often changes a share by 10 to 60% of itself, and typically moves a centre by 0.1 eV, or by 0.3 for an early metal's d and 0.7 for a metal's p."}, "notes": ["Our DFT code projects the states on free atoms' orbitals, made orthogonal by Löwdin's method, and our own script averages over energy, so counts and shares are approximate.", "A shell's centre is the mean energy of the middle 80% of its filled states, over all its element's atoms, and its marks are the means around their 10% and 90% points. Its count includes its share of the bonds, so a formally empty shell has one too.", "Energies are from the Fermi level, and states are counted down to −12 eV, or −17 for Mo 4d. A shell may have gaps between its marks, so its centre is a mean and needn't be a level. Weight in a distant band can pull a mark far out, and the centre too.", "Densities of states are of both spins, and are converged to about 5%, except beside narrow peaks and in dips. Those at the Fermi level are averaged over about 0.1 eV, so beside a steep edge they take in its tail.", "The rest of the states lies in shells that aren't named, such as most elements' outer s, or in no orbital, as between the atoms. Most metals' empty p shells aren't projected on, so their neighbours' counts and shares take in part of that weight.", "The remaining notes are on the crystal's structure and ground state.", "r²SCAN puts the magnetic metals Cr, Fe and Co too low in energy beside many of their compounds, so one that has been made can seem unstable, most of all where that element is among its competing phases.", "r²SCAN can give a metal moments that are too large, or that the real one lacks, and can choose the wrong order."], "values": {"filled_shells": {"Mo 4d": {"electrons_per_atom": 5.3, "centre_eV": -3.17, "lower_mark_eV": -5.5, "upper_mark_eV": -0.7}, "Fe 3d": {"electrons_per_atom": 6.6, "centre_eV": -3.11, "lower_mark_eV": -5.1, "upper_mark_eV": -0.8}, "Ni 3d": {"electrons_per_atom": 8.8, "centre_eV": -2.26, "lower_mark_eV": -4.2, "upper_mark_eV": -1.1}, "Rh 4d": {"electrons_per_atom": 8.2, "centre_eV": -3.46, "lower_mark_eV": -5.3, "upper_mark_eV": -1.2}}, "states_at_the_fermi_level_per_eV_per_atom": 0.57, "mean_states_per_eV_per_atom_in_ranges_from_the_fermi_level": {"−1.5 to 0 eV": 1.01, "−0.3 to 0 eV": 0.6, "0 to 0.3 eV": 0.54, "0 to 1.5 eV": 0.97}, "shares_at_the_fermi_level_percent": {"Mo 4d": 38, "Fe 3d": 22, "Ni 3d": 16, "Rh 4d": 14, "the rest": 10}, "states_at_the_fermi_level_per_eV_per_atom_of_its_element": {"Mo 4d": 0.86, "Fe 3d": 0.5, "Ni 3d": 0.36, "Rh 4d": 0.32}}, "structure": {"cell": {"a": 3.703, "c": 7.517}, "sites": [["Mo", "2a", 0, 0, 0], ["Fe", "2b", 0, 0, 0.5], ["Ni", "2c", 0, 0.5, 0.25], ["Rh", "2d", 0, 0.5, 0.75]], "relaxed_in": "r²SCAN", "starting_structure": "a calculated one from the Alexandria database"}, "ground_state": {"method": "r²SCAN", "program": "our DFT code", "energy_above_hull_meV_per_atom": 89, "magnetic_order": "ferromagnetic"}, "notes_on_the_results": {"notes": ["Within 1.5 eV of the Fermi level the density of states, per eV and atom and averaged over about 0.1 eV, is highest (1.80) at the lower end of that range. Within 1.5 eV of the Fermi level it is lowest (0.53) at +0.15 eV."]}, "run_times": {"this_property": ["Our DFT code, r²SCAN single point with density of states (4 atoms, 11×11×11 k-mesh, 20×20×20 k-mesh for the density of states, spin-polarised): 43 s on 16 vCPUs (AMD EPYC)."]}}